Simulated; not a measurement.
{"formula": "ScTaSn", "space_group": "P4/nmm", "property": "a calculation that gave no result", "of": {"calculation": "magnetocrystalline anisotropy", "settings": {"functional": "r2SCAN", "self-consistent": false}}, "method": {"name": "magnetocrystalline anisotropy, for the crystal as relaxed in r²SCAN", "program": "dft"}, "caution": "The crystal's structure or ground state is in some doubt; see the notes after the results.", "structure": {"origin_choice": 2, "cell": {"a": 4.094, "c": 7.704}, "sites": [["Sc", "2c", 0.25, 0.25, 0.3384], ["Ta", "2a", 0.75, 0.25, 0], ["Sn", "2c", 0.25, 0.25, 0.7281]], "relaxed_in": "r²SCAN", "starting_structure": "a calculated one from the Alexandria database"}, "ground_state": {"method": "r²SCAN", "program": "dft", "energy_above_hull_meV_per_atom": 55, "magnetic_order": "ferromagnetic", "kind_of_order_is_decided_in_this_method": false}, "notes_on_the_results": {"notes": ["The anisotropy is not settled, since the spins' response to spin–orbit coupling could not be solved.", "The remaining notes are on the crystal's structure and ground state.", "The magnetic order is undecided, since the lowest states are too close to rank with confidence. DFT often gives a metal weak moments that the real one lacks, so this one's may not be real."]}, "run_times": {"this_calculation": ["r²SCAN single point with force-theorem magnetic anisotropy, stopped by an error (6 atoms, 405 k-points, spin-polarised): 31 s on 16 vCPUs (Intel Xeon)."]}}